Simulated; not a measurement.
{"formula": "CsK3Au2H6", "space_group": "P-3m1", "property": "Bader charges", "method": {"name": "r²SCAN, with Bader's analysis of the density", "program": "our DFT code", "known_error": "In our tests on over 100 crystals, our DFT code's and VASP's mean charges of an element differed by 0.01 e in the median, and by about 0.3 e at most, in perchlorates, where our DFT code's match a calculation with all the electrons."}, "notes": ["A Bader charge is not an oxidation state: in a salt it's usually smaller, and in an alloy it also counts how the atoms share the space.", "Our own script averages the atoms' charges, and gives any maximum of the density on a bond between two like atoms of a non-metal or metalloid to those atoms.", "The values leave out spin–orbit coupling.", "The remaining notes are on the crystal's structure and ground state.", "The gap in r²SCAN is typically 20 to 30% too narrow, by our tests."], "values": {"mean_charges_e": {"Cs": 0.8, "K": 0.8, "Au": -0.42, "H": -0.39}, "mean_basin_volumes_Å3": {"Cs": 42.2, "K": 23.2, "Au": 39.5, "H": 11.9}}, "structure": {"cell": {"a": 6.209, "c": 8.476}, "sites": [["Cs", "1a", 0, 0, 0], ["K", "1b", 0, 0, 0.5], ["K", "2d", "1/3", "2/3", 0.327], ["Au", "2d", "1/3", "2/3", 0.7147], ["H", "6i", 0.1747, 0.8253, 0.7153]], "relaxed_in": "r²SCAN", "starting_structure": "a calculated one from the Alexandria database"}, "ground_state": {"method": "r²SCAN", "program": "our DFT code", "energy_above_hull_meV_per_atom": 60, "magnetic_order": "none"}, "notes_on_the_results": {"notes": ["The basins leave out 7% of the cell, where the density is under 0.001 electrons per bohr³."]}, "run_times": {"this_property": ["Our DFT code, r²SCAN single point with Bader charges (12 atoms, 144 k-points): 19 s on 4 vCPUs (Intel Xeon)."]}}